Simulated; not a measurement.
{"conductor": "W (bcc)", "grain_boundary": "asymmetric 52.2° boundary (3 -4 0)/(2 -11 10) (Σ75)", "guest": "C", "series": ["One C atom in each repeat of the asymmetric 52.2° boundary (3 -4 0)/(2 -11 10) (Σ75) of W (bcc)"], "method_of_the_energies": "Plane-wave PAW DFT in our DFT code, at 0 K, without vibrations or spin–orbit coupling. The periodic cell has 294 atoms, and two boundaries about 16 Å apart, which an inversion makes alike. r²SCAN relaxed its atoms (to 0.015 eV/Å, on a coarser mesh, and without the program's test for saddles) and its third vector. The energies are single points on a mesh of 14 k-points in the whole zone, in a single layer along the normal, with a Gaussian smearing of 0.15 eV extrapolated to none, and with the search for lower electronic states on. Those in PBEsol and RPBE are on r²SCAN's structures, scaled evenly to each method's own bulk volume. The plane waves fade out smoothly around 540 eV in r²SCAN, 510 eV in PBEsol and 510 eV in RPBE. The segregation energy is the cost of moving the guest to the boundary from the perfect crystal, so a negative one favours the boundary. In the perfect crystal the guest has the lowest of 2 forms that r²SCAN relaxed, in holes that a learned potential proposed or in an atom's place. That cell is fixed, and has 144 sites and 64 k-points. Any of the host's atoms that are gained or lost count at the bulk's energy. The clean boundary has the same cutoffs and k-points.", "method_of_the_resistance": "Landauer transmission at zero bias between two semi-infinite perfect crystals, from plane-wave PAW DFT in our DFT code, in r²SCAN, PBEsol and LAK (the meta-GGA of Lebeda, Aschebrock and Kümmel), all on one structure. The junction's potential comes from a slab of 430 atoms, with about 15 Å or more of each crystal, k-points that span 38 Å or more, a Gaussian smearing of 0.1 eV and no search for lower electronic states. Each crystal's potential comes from a bulk run of its own. The plane waves fade out smoothly around 540 eV in r²SCAN, 510 eV in PBEsol and 570 eV in LAK. The conductance per area, G, is averaged over the electrons' energies at 300 K, with the atoms at rest, and is summed over 32 inequivalent k-points in r²SCAN, on a fixed mesh of 10×6. With G₁ and G₂ the perfect crystals' ballistic conductances, the specific resistance is 1/G − (1/G₁ + 1/G₂)/2, a formula that takes the arriving electrons' directions to be randomised. 1 fΩ m² is 10⁻¹⁵ Ω m². The junction is one boundary of the periodic cell, cut midway to the next on each side, and not relaxed again. The program's second, refined self-consistent run was left out.", "structure_found_by": "The clean boundary is the lowest that r²SCAN relaxed after a search on learned potentials. The learned potential PET-MAD relaxed one C atom in each of 248 of the boundary's holes, which gave 135 unlike sites that lie within 4 Å of its plane and beside a disturbed atom. This series takes that potential's three lowest, and others spread evenly over its ranks. This one was number 1 from the lowest, and r²SCAN relaxed it, with no annealing. The guests repeat with the cell.", "tests": "For three lone O and C atoms at such boundaries in Ru and Cu, finer meshes at the boundary changed the segregation energy by at most 0.025 eV (2.5%). A finer sum over k-points, with 15 Å of each crystal in place of 11, changed the added resistance by at most 3% of itself. Thicker grains weren't tested with a guest. Without one, grains about 1.7 times as thick changed the resistance by 7% in MoSi2, by 4% in Cu and by under 2% in seven other conductors. On 15 ordered grain boundaries in 11 conductors, 25 Å of each crystal in the slab changed the resistance by at most 0.5%. As a second code, SIESTA with TBtrans repeated 21 of our smaller general boundaries and faults in PBEsol, on the same structures and by the same formula. Of those, 9 had guests, and all were drawn at random. Our DFT code's whole resistance differed from SIESTA's by a median 0.9%, and by at most 19%.", "lab_check": "We found no usable measurement of what a known amount of an impurity adds to a boundary's resistance. On elemental metals' clean boundaries this method missed its lab check, as in earlier studies, since real polycrystals resisted up to several times as much. These energies haven't been compared with measurements.", "geometry": {"chosen": "At random, from the boundaries with unlike planes on the two sides that fit a small periodic cell, are turned by over 15° and lie over 10° from a symmetric one, leaving out those near Σ3 to Σ11. It stands for a general boundary, but isn't a draw from a real film's.", "lower grain": {"plane": "(3 -4 0)", "along_x": "[0 0 -1]"}, "upper grain": {"plane": "(2 -11 10)", "along_x": "[-1 -2 -2]"}, "disorientation_deg": 52.2, "that_smallest_equivalent_rotation's_axis_from_the_boundary's_normal_deg": 90, "sigma": 75, "largest_strain_of_either_grain_in_the_plane_percent": 0.0, "r²SCAN_lattice_constants_A": [3.169, 3.169, 3.169]}, "guests_per_nm2": 0.66, "segregation_energy_eV": {"r²SCAN": -2.72, "PBEsol": -2.69, "RPBE": -2.45}, "resistance": {"r²SCAN": {"specific_resistance_fOhm_m2": 1.6, "conductance_per_fOhm_m2": 0.354, "perfect_crystal's_ballistic_conductance_per_fOhm_m2": {"lower grain": 0.812, "upper grain": 0.82}, "percent_of_channels_reflected": {"lower grain": 56.4, "upper grain": 56.8}, "percent_that_must_reflect_for_want_of_a_channel_at_the_same_wavevector_of_this_cell": {"lower grain": 9.0, "upper grain": 9.0}, "change_in_the_resistance_on_every_other_k_point_percent": -1.3}, "PBEsol": {"specific_resistance_fOhm_m2": 1.46, "conductance_per_fOhm_m2": 0.3871, "perfect_crystal's_ballistic_conductance_per_fOhm_m2": {"lower grain": 0.887, "upper grain": 0.899}, "percent_of_channels_reflected": {"lower grain": 56.4, "upper grain": 57.0}, "percent_that_must_reflect_for_want_of_a_channel_at_the_same_wavevector_of_this_cell": {"lower grain": 8.0, "upper grain": 9.0}, "change_in_the_resistance_on_every_other_k_point_percent": 0.8}, "LAK": {"specific_resistance_fOhm_m2": 1.96, "conductance_per_fOhm_m2": 0.2965, "perfect_crystal's_ballistic_conductance_per_fOhm_m2": {"lower grain": 0.711, "upper grain": 0.707}, "percent_of_channels_reflected": {"lower grain": 58.3, "upper grain": 58.0}, "percent_that_must_reflect_for_want_of_a_channel_at_the_same_wavevector_of_this_cell": {"lower grain": 9.0, "upper grain": 9.0}, "change_in_the_resistance_on_every_other_k_point_percent": -4.4}, "PBEsol+SOC": {"no_result": "It ran out of memory."}}, "its_range_across_methods_as_percent_of_their_mean": 29.7, "resistivity_that_one_such_boundary_across_a_line_every_10_nm_would_add_uOhm_cm": {"r²SCAN": 16.0, "PBEsol": 14.6, "LAK": 19.6}, "the_clean_boundary": {"r²SCAN_energy_J_m2": 2.64, "specific_resistance_fOhm_m2": {"r²SCAN": 1.63, "PBEsol": 1.48, "LAK": 2.01}}, "added_resistance": {"fOhm_m2": {"r²SCAN": -0.026, "PBEsol": -0.013, "LAK": -0.044}, "as_percent_of_the_clean": {"r²SCAN": -1.6, "PBEsol": -0.9, "LAK": -2.2}, "agreement": "It's within our margin of 1.5% in some of the methods.", "fOhm_m2_on_every_other_k_point": {"r²SCAN": -0.027, "PBEsol": -0.012, "LAK": -0.032}}, "the_boundary": {"about": "In r²SCAN, against the perfect crystal with as many atoms. An atom is disturbed if its dozen or so nearest neighbours lie, as a root mean square, over 0.27 Å from their places on either side. Those counts, the distances and the holes are of the host's atoms alone. A guest's neighbours reach to 1.25 times its shortest bond to another element, allowing for the atoms' sizes.", "guests": [{"height_over_the_boundary's_plane_A": 0.8, "neighbours_A": [["W", 2.15], ["W", 2.22], ["W", 2.22], ["W", 2.27], ["W", 2.34], ["W", 2.38], ["W", 2.58]], "Voronoi_volume_A3": 11.6, "Bader_charge_e": -1.56}], "the_guest_in_the_bulk": {"sort": "an added atom", "neighbours_A": [["W", 1.93], ["W", 1.93], ["W", 2.2], ["W", 2.2], ["W", 2.2], ["W", 2.2]], "Voronoi_volume_A3": 9.3, "Bader_charge_e": -1.73}, "farthest_that_a_host_atom_moved_A": 0.11, "with_the_guests": {"repeat's_area_A2": 150.6, "excess_volume_A3_per_A2": 0.28, "disturbed_atoms_per_nm2": 31.2, "thickness_of_their_layer_A": 5.2, "change_in_pairs_within_3.83_A_per_nm2": {"W–W": -6.6}, "shortest_distances_A": {"W–W": {"here": 2.45, "in_the_bulk": 2.74}}, "roomiest_hole's_distance_to_its_atoms_A": {"here": 2.27, "in_the_bulk": 1.77}}, "clean": {"repeat's_area_A2": 150.6, "excess_volume_A3_per_A2": 0.27, "disturbed_atoms_per_nm2": 31.2, "thickness_of_their_layer_A": 5.3, "change_in_pairs_within_3.83_A_per_nm2": {"W–W": -8.0}, "shortest_distances_A": {"W–W": {"here": 2.43, "in_the_bulk": 2.74}}, "roomiest_hole's_distance_to_its_atoms_A": {"here": 2.26, "in_the_bulk": 1.77}}}, "structure": {"repeat_in_the_plane_A": [[9.507, 0.0, 0.0], [-3.169, 15.8449, 0.0]], "lower_crystal": {"fills_the_heights_below_A": 0.0, "vectors_A": [[-3.169, 0.0, 0.0], [0.0, -15.8449, 0.0], [1.5845, -2.2183, 0.3169]], "atoms_A": [["W", 2.377, 9.032, -0.158]]}, "atoms_between_A": [["W", 3.973, 6.818, 0.155], ["W", 0.807, 6.817, 0.158], ["W", 7.142, 6.818, 0.158], ["W", 2.404, 4.597, 0.459], ["W", 5.573, 4.598, 0.462], ["W", -0.765, 4.595, 0.465], ["W", 0.813, 2.364, 0.76], ["W", 3.987, 2.366, 0.76], ["W", 7.15, 2.366, 0.762], ["W", 2.377, 0.159, 1.112], ["W", 8.706, 0.158, 1.117], ["W", 5.541, 0.156, 1.126], ["W", -2.41, 13.8, 1.444], ["W", 0.759, 13.803, 1.445], ["W", 3.925, 13.797, 1.453], ["W", -0.835, 11.572, 1.748], ["W", 5.505, 11.577, 1.753], ["W", 2.338, 11.573, 1.756], ["W", 7.105, 9.337, 2.053], ["W", 0.784, 9.332, 2.055], ["W", 3.953, 9.335, 2.068], ["W", -0.765, 7.123, 2.394], ["W", 5.572, 7.132, 2.401], ["W", 2.407, 7.119, 2.403], ["W", 0.841, 4.922, 2.66], ["W", 4.013, 4.933, 2.665], ["W", 7.18, 4.929, 2.668], ["W", 2.424, 2.682, 2.937], ["W", 5.591, 2.687, 2.954], ["W", 8.741, 2.678, 2.957], ["W", 0.757, 0.464, 3.349], ["W", 7.089, 0.462, 3.372], ["W", 3.939, 0.462, 3.378], ["W", -0.86, 14.134, 3.677], ["W", 5.474, 14.142, 3.679], ["W", 2.303, 14.143, 3.7], ["W", 0.715, 11.911, 3.925], ["W", 7.048, 11.913, 3.937], ["W", 3.888, 11.894, 3.946], ["W", -0.838, 9.629, 4.203], ["W", 2.394, 9.616, 4.257], ["W", 5.52, 9.644, 4.279], ["W", 7.196, 7.413, 4.667], ["W", 0.856, 7.388, 4.673], ["W", 4.017, 7.427, 4.69], ["W", 5.669, 5.259, 4.899], ["W", 2.499, 5.217, 4.903], ["W", -0.677, 5.222, 4.905], ["W", 0.915, 2.999, 5.029], ["W", 4.088, 3.011, 5.048], ["W", 7.228, 3.0, 5.079], ["W", 2.247, 0.781, 5.61], ["W", 8.55, 0.742, 5.691], ["W", 5.4, 0.76, 5.824], ["W", 3.749, 14.423, 5.982], ["W", -2.545, 14.489, 5.986], ["W", 0.6, 14.455, 6.028], ["W", 2.198, 12.179, 6.083], ["W", 5.375, 12.263, 6.094], ["W", -0.976, 12.246, 6.108], ["W", 0.679, 9.932, 6.205], ["W", 7.078, 9.919, 6.361], ["W", 3.97, 9.952, 6.495], ["W", -0.599, 7.715, 7.076], ["W", 5.688, 7.739, 7.085], ["W", -0.476, 2.993, 7.12], ["W", 2.547, 7.496, 7.133], ["W", 4.251, 5.386, 7.141], ["W", 2.762, 3.008, 7.153], ["W", 1.036, 5.266, 7.159], ["W", 7.428, 5.516, 7.192], ["W", 5.916, 3.284, 7.24], ["W", 1.953, 10.056, 8.295], ["W", -0.79, 10.64, 8.327], ["W", 3.489, 12.29, 8.347], ["W", 6.097, 11.362, 8.381], ["W", 5.036, 14.435, 8.4], ["W", 0.777, 12.879, 8.408], ["W", -1.864, 13.577, 8.427], ["C", 3.776, 8.8, 8.446], ["W", 2.308, 15.119, 8.5], ["W", 2.827, 0.052, 8.506], ["W", 0.179, 0.789, 8.67], ["W", 7.004, 1.452, 8.91], ["W", 4.3, 2.166, 9.15], ["W", 1.511, 3.044, 9.335], ["W", 8.405, 3.85, 9.394], ["W", 3.096, 5.222, 9.501], ["W", 5.774, 4.524, 9.513], ["W", 0.498, 6.067, 9.598], ["W", 7.379, 6.753, 9.641], ["W", 4.794, 7.409, 9.73], ["W", 2.205, 8.107, 10.037], ["W", -0.37, 8.872, 10.122], ["W", 6.549, 9.575, 10.185], ["W", 3.942, 10.322, 10.263], ["W", 1.259, 11.176, 10.508], ["W", -1.389, 11.891, 10.569], ["W", 5.469, 12.63, 10.604], ["W", 2.833, 13.391, 10.692], ["W", 0.168, 14.12, 10.743], ["W", -2.474, 14.858, 10.804], ["W", 4.39, 15.588, 10.911], ["W", 4.886, 0.439, 11.05], ["W", 2.221, 1.184, 11.178], ["W", 9.067, 1.928, 11.295], ["W", 6.42, 2.658, 11.414], ["W", 3.753, 3.401, 11.547], ["W", 1.102, 4.17, 11.671], ["W", 7.974, 4.912, 11.759], ["W", 5.336, 5.632, 11.856], ["W", 2.714, 6.356, 11.97], ["W", 0.078, 7.101, 12.087], ["W", 6.959, 7.831, 12.163], ["W", 4.345, 8.575, 12.269], ["W", 1.724, 9.326, 12.417], ["W", -0.921, 10.074, 12.516], ["W", 5.956, 10.806, 12.591], ["W", 3.341, 11.561, 12.699], ["W", 0.685, 12.321, 12.824], ["W", -1.962, 13.063, 12.901], ["W", 4.907, 13.793, 12.988], ["W", 2.257, 14.528, 13.093], ["W", -0.395, 15.266, 13.191], ["W", 0.125, 0.15, 13.29], ["W", 6.981, 0.881, 13.407], ["W", 4.333, 1.62, 13.522], ["W", 1.675, 2.355, 13.638], ["W", 8.534, 3.092, 13.744], ["W", 5.891, 3.831, 13.855], ["W", 3.25, 4.57, 13.968], ["W", 0.609, 5.313, 14.079], ["W", 7.474, 6.052, 14.183], ["W", 4.843, 6.791, 14.283], ["W", 2.216, 7.532, 14.396], ["W", -0.418, 8.274, 14.495], ["W", 6.452, 9.017, 14.594], ["W", 3.827, 9.763, 14.701], ["W", 1.19, 10.508, 14.814], ["W", -1.454, 11.249, 14.91], ["W", 5.421, 11.994, 15.011], ["W", 2.784, 12.734, 15.117], ["W", 0.14, 13.477, 15.224], ["W", -2.505, 14.213, 15.325], ["W", 4.356, 14.947, 15.43], ["W", 1.709, 15.683, 15.54], ["W", 2.231, 0.572, 15.648]], "upper_crystal": {"fills_the_heights_above_A": 15.701, "vectors_A": [[-9.507, 0.0, 0.0], [3.169, -15.8449, 0.0], [-2.6408, 0.7394, 0.1056]], "atoms_A": [["W", 9.092, 1.309, 15.754]]}}, "run_times": ["relaxations of the guest in the boundary's holes, on the learned potential PET-MAD (294 atoms): 970 s on 32 vCPUs (AMD EPYC).", "r²SCAN relaxation of the boundary with its guest, in our DFT code (294 atoms): 485 s on 32 vCPUs (AMD EPYC).", "r²SCAN single points of the grains' perfect crystals, in our DFT code (1 atoms): 8 s on 16 vCPUs (AMD EPYC).", "r²SCAN relaxation of the clean boundary, in our DFT code (292 atoms): 333 s on 32 vCPUs (Intel Xeon).", "relaxations of the guest in the perfect crystal's holes, on the learned potential PET-MAD (145 atoms): 57 s on 32 vCPUs (AMD EPYC).", "r²SCAN relaxation of the guest in the perfect crystal, in our DFT code, 2 runs (144 to 145 atoms): 381 to 758 s each on 16 vCPUs (AMD EPYC, Intel Xeon).", "r²SCAN single point of the perfect supercell, in our DFT code (144 atoms): 247 s on 16 vCPUs (Intel Xeon).", "r²SCAN single point of the guest in the perfect crystal, in our DFT code (145 atoms): 94 s on one H100.", "r²SCAN single point of the perfect supercell, in our DFT code (144 atoms): 69 s on one H100.", "PBEsol relaxation of the bulk, in our DFT code (1 atoms): 9 s on one H200.", "PBEsol single point of the guest in the perfect crystal, in our DFT code (145 atoms): 56 s on one H100.", "PBEsol single point of the perfect supercell, in our DFT code (144 atoms): 40 s on one H100.", "RPBE relaxation of the bulk, in our DFT code (1 atoms): 7 s on one H200.", "RPBE single point of the guest in the perfect crystal, in our DFT code (145 atoms): 57 s on one H100.", "RPBE single point of the perfect supercell, in our DFT code (144 atoms): 38 s on one H100.", "r²SCAN single point of the bicrystal with its guests, in our DFT code (294 atoms): 165 s on one H100.", "r²SCAN single points of the grains' perfect crystals, in our DFT code (1 atoms): 14 s on one H100.", "PBEsol single point of the bicrystal with its guests, in our DFT code (294 atoms): 87 s on one H100.", "PBEsol single points of the grains' perfect crystals, in our DFT code (1 atoms): 24 s on one H100.", "RPBE single point of the bicrystal with its guests, in our DFT code (294 atoms): 95 s on one H100.", "RPBE single points of the grains' perfect crystals, in our DFT code (1 atoms): 13 s on one H100.", "r²SCAN single point of the bicrystal, in our DFT code (292 atoms): 171 s on one H100.", "PBEsol single point of the bicrystal, in our DFT code (292 atoms): 103 s on one H100.", "RPBE single point of the bicrystal, in our DFT code (292 atoms): 94 s on one H100.", "r²SCAN transmission in our DFT code, 2 runs (429 to 430 atoms): 804 s each on one H100.", "PBEsol transmission in our DFT code, 2 runs (429 to 430 atoms): 771 to 847 s each on one H100.", "LAK transmission in our DFT code, 2 runs (429 to 430 atoms): 911 to 926 s each on one H100.", "transmission in our DFT code, with no result as it ran out of memory, 4 runs: 33 to 43 s each on one H100.", "PBEsol+SOC transmission in our DFT code, in which at least one calculation stopped for want of memory, 4 runs: 847 to 2,370 s each on 32 vCPUs (AMD EPYC, Intel Xeon).", "r²SCAN relaxation of the boundary with its guests taken out again, in our DFT code (292 atoms): 26 s on one H100."]}